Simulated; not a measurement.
{"formula": "Cu5Au4Zn", "space_group": "C2/m", "property": "plasma frequency and Fermi velocity", "method": {"name": "r²SCAN", "program": "The DFT code and BoltzTraP2 26.3.1", "known_error": "In our tests on 28 metals, its plasma frequencies missed the measured ones by 13% in the median and were mostly too high, most of all in the magnets Fe and FeSn, at 1.7 and 2.6 times the measured."}, "notes": ["BoltzTraP2 interpolated the bands from 9396 irreducible k-points. The sums over the Fermi surface are at 300 K, without spin–orbit coupling. The plasma frequency is Drude's, unscreened. All electrons are taken to have one mean free path λ, which isn't calculated. Correlations that make electrons heavier are left out."], "structure": {"cell": {"a": 13.887, "b": 3.919, "c": 5.38, "beta": 104.32}, "sites": [["Cu", "2a", 0, 0, 0], ["Cu", "4i", 0.1967, 0, 0.1047], ["Cu", "4i", 0.4, 0, 0.6962], ["Au", "4i", 0.1999, 0, 0.6074], ["Au", "4i", 0.4051, 0, 0.1838], ["Zn", "2c", 0, 0, 0.5]], "relaxed_in": "r²SCAN", "starting_structure": "a calculated one from the Alexandria database"}, "values": {"plasma_frequency_eV": 7.63, "rms_fermi_velocity_1e5_m_per_s": 10.5, "resistivity_times_mean_free_path_1e-16_ohm_m2": 9.23, "lowest_plasma_frequency_eV": 7.22, "highest_plasma_frequency_eV": 8.0, "resistivity_times_mean_free_path_along_best_axis_1e-16_ohm_m2": 8.73, "resistivity_times_mean_free_path_along_worst_axis_1e-16_ohm_m2": 10.1}, "ground_state": {"method": "r²SCAN", "program": "dft", "energy_above_hull_meV_per_atom": 11, "magnetic_order": "none"}, "notes_on_the_results": {"notes": ["The plasma frequency is 8.00 eV at 9° from the normal to the bc plane, 7.66 along b and 7.22 at 9° from c, with a root mean square of 7.63. On their own k-mesh, these sums have 0.28 states per eV and atom at the Fermi level.", "The resistivity times λ is 8.73 × 10⁻¹⁶ Ω m² at 5° from the normal to the bc plane, 9.00 along b and 10.1 at 5° from c, with a harmonic mean of 9.23."]}, "run_times": {"this_property": ["r²SCAN single point with band energies, 22 runs (10 atoms, 360 k-points): from 13 s (bands at 164 k-points) to 33 s (bands at 940 k-points) on 16 vCPUs, summing to 8.8 min.", "BoltzTraP2, band interpolation and Boltzmann transport, 4 runs (10 atoms, 5 bands): from 13 s (164 irreducible k-points) to 73 s (3,128 irreducible k-points) on 4 vCPUs (AMD EPYC), summing to 2.0 min.", "BoltzTraP2, band interpolation and Boltzmann transport (10 atoms, 5 bands, 9,396 irreducible k-points): 4.0 min on 32 vCPUs (Intel Xeon).", "Together these used 4.6 vCPU-hours."]}}